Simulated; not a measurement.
{"material": "amorphous SiO₂/largely crystalline HfO₂ with an oxide layer of 50% Ac and 50% Tl, at 3.6×10¹⁴ cations/cm²", "family": "thinner and thicker dipole layers between amorphous silica and largely crystalline hafnia", "design": {"dopant": "Ac", "codopant": "Tl", "share": 50, "cations": 4}, "added_cations_1e14_per_cm2": {"Ac": 1.81, "Tl": 1.81}, "method": "Learned potentials made this structure. NEP89 quenched the two films, and PET-MAD relaxed them, and then, with every mass set to 25 u, melted the middle of the stack at 5000 K, held it at 3200 K for 4.5 ps, cooled it to 1400 K in 9 ps and then to 100 K, and relaxed it. r²SCAN at 500 eV (PAW, Γ point, dipole correction) then relaxed it for up to 12 steps, towards 0.12 eV/Å. Atoms tagged 0 stayed where the potentials put them, and those tagged 2 moved as one body. The undoped stacks' and crystalline oxides' values were calculated beforehand in the DFT code, with the same PAW files. A threshold shift is the vacuum step of a blank, which is the same stack with a layer of HfO₂, less this stack's. The blank's layer has as many cations as this one. What HSE06 adds to the blank is taken from a blank with eight. No cell was tested for whether bonds still join the silica to the hafnia.", "check_against_measurements": "At this dose the method failed its check. With La, Al and Y, mean shifts from the blank were 0.165 V off, where predicting no shift gives 0.166, though the three came out in the measured order. From the stack with no layer, which wasn't the check's zero, they were 0.05 V off. The measured values were interpolated or scaled from other doses, and the other elements and quantities are unchecked at this one. No measured shift was compared for Ac. No measured shift was compared for Tl.", "limits": "There is no silicon channel, gate metal or fixed charge, and the layer was put at the interface by hand. The potentials have no explicit long-range electrostatics. PET-MAD's energies favour large dipoles more than r²SCAN's do, so it probably exaggerates differences between layers. The slab's free faces can set its gap. The melt's height is fixed by an assumed volume for each oxide, which the added thickness mostly repeats.", "note": "This is one small glass. Its step scatters from glass to glass by 0.6 to 1.2 V, depending on the layer, so only the mean of many is a prediction. A state's shares are as the DFT code divides it among the atoms, and another division would give other shares.", "zero_of_the_shifts": "The blank only adds HfO₂ to HfO₂, which should shift nothing, yet its vacuum step lies 0.21 ± 0.05 V from that of the stack with no layer, for an unknown cause. So the zero of these shifts is unsure by about that much, and those from the blank were mostly more negative than the measured ones.", "threshold_shift_of_all_cells_V": {"mean": -0.551, "standard_error": 0.073, "cells": 127, "mean_from_the_stack_with_no_layer": -0.332}, "r2SCAN": {"vacuum_step_hafnia_less_silica_eV": -0.59, "slab_gap_eV": 3.875, "highest_filled_state_shares": {"O": 0.95, "Si": 0.0, "Hf": 0.05, "Ac": 0.0, "Tl": 0.0}, "lowest_empty_state_shares": {"O": 0.36, "Si": 0.03, "Hf": 0.19, "Ac": 0.01, "Tl": 0.41}, "threshold_shift_V": -1.248, "largest_force_left_eV_per_angstrom": 0.195, "dopants": {"Ac": {"effective_coordination_number": 4.73, "oxygen_bond_angstrom": 2.446, "share_of_its_oxygens_on_Si": 0.67, "share_of_its_oxygens_on_Hf": 0.56}, "Tl": {"effective_coordination_number": 4.02, "oxygen_bond_angstrom": 2.711, "share_of_its_oxygens_on_Si": 0.5, "share_of_its_oxygens_on_Hf": 0.7}}, "Si_O_Si_bridges": 44, "oxygens_on_one_Si": 8, "O_O_bonds": 0}, "structure_from_the_learned_potentials": {"cell_angstrom": [10.5, 10.5, 28.0], "elements": "O Si Si O O Si Si O O Si O O O O O O Si Si O O O O O Si O O O O O Si O O Si Si Si O O O O O Si O Si O O Si O Si O O O O O O Si Si Si O Si O Si O O O O O Si Si Si O O O O O O O Hf O O Hf Hf O Hf O Hf O O Hf O O O Hf O O Hf O Hf O O Hf O O O O Hf O O O Hf Hf O O O Hf O Hf O Hf O O O Hf O Hf O Hf O O O Hf O O Hf O O Hf O Hf O O O Hf O O O Ac Tl O Tl O O Ac", "tags": "01110110100100100000110011110000010110001101001101000110001101001101100012212112121121211212222111121122221221122221211121122112121112212211212211111111", "positions_angstrom": [[3.617, 1.126, 7.482], [0.172, 1.006, 11.55], [7.95, 8.254, 14.955], [0.493, 8.072, 13.29], [2.63, 7.328, 5.656], [9.183, 3.848, 12.01], [3.183, 1.12, 11.572], [6.095, 4.151, 5.893], [2.061, 6.682, 15.027], [1.507, 3.139, 6.278], [9.418, 0.23, 6.109], [2.326, 8.248, 10.282], [2.141, 4.634, 6.039], [0.182, 6.115, 6.101], [5.976, 2.707, 10.228], [10.441, 2.784, 5.946], [6.279, 2.517, 6.083], [1.749, 6.162, 6.432], [7.219, 9.412, 6.961], [8.988, 1.961, 8.032], [3.83, 10.104, 11.448], [8.473, 8.374, 13.43], [2.459, 2.173, 5.382], [8.832, 9.543, 7.062], [8.08, 1.149, 10.302], [4.836, 7.646, 11.308], [9.234, 4.941, 10.792], [9.881, 10.127, 12.004], [9.32, 8.074, 6.666], [2.61, 7.685, 8.751], [4.846, 8.746, 6.422], [6.202, 2.205, 7.682], [6.778, 5.261, 6.883], [1.901, 8.075, 14.177], [9.443, 6.507, 7.037], [0.154, 1.09, 9.944], [6.53, 0.995, 12.391], [1.699, 2.822, 7.873], [9.465, 6.393, 8.669], [7.808, 2.2, 5.631], [9.715, 8.529, 12.401], [9.346, 7.59, 11.097], [3.26, 8.761, 6.199], [7.002, 6.473, 10.251], [5.09, 1.649, 5.366], [9.194, 1.832, 6.408], [2.997, 1.695, 10.04], [3.447, 8.534, 11.485], [9.324, 9.931, 8.561], [9.246, 4.604, 13.426], [3.969, 6.852, 9.065], [2.619, 8.9, 7.677], [6.53, 4.688, 8.383], [1.65, 0.877, 12.134], [7.002, 1.932, 11.225], [3.077, 2.262, 8.509], [6.088, 8.315, 7.328], [6.265, 6.781, 6.838], [8.713, 6.377, 10.166], [10.11, 2.496, 12.017], [3.602, 1.123, 5.851], [3.953, 1.911, 12.718], [8.343, 5.433, 6.538], [1.749, 6.509, 8.039], [7.406, 6.713, 15.163], [9.142, 9.696, 18.647], [5.746, 3.326, 8.76], [9.233, 0.906, 9.208], [5.462, 7.173, 9.897], [5.972, 8.356, 8.961], [3.092, 10.142, 5.349], [4.138, 3.494, 8.609], [2.996, 8.106, 12.961], [0.071, 8.006, 20.628], [0.12, 9.757, 22.583], [9.174, 6.389, 18.48], [1.486, 9.755, 21.108], [8.93, 8.45, 16.265], [1.199, 9.813, 18.933], [6.734, 2.748, 21.126], [10.353, 8.058, 18.56], [5.323, 1.003, 20.638], [7.625, 2.74, 17.172], [3.875, 2.75, 18.809], [9.326, 4.499, 22.218], [2.096, 9.435, 15.064], [8.178, 9.753, 22.648], [10.255, 4.519, 18.426], [1.141, 8.027, 17.11], [7.846, 4.498, 20.84], [3.878, 9.792, 18.673], [6.734, 6.249, 21.126], [2.921, 9.753, 22.642], [8.18, 6.252, 22.648], [1.485, 2.754, 21.105], [6.41, 9.849, 19.012], [4.975, 8.024, 18.548], [1.083, 4.428, 16.917], [6.992, 2.632, 15.134], [6.738, 9.75, 21.122], [6.542, 7.997, 17.317], [3.66, 8.016, 16.942], [5.364, 2.748, 22.598], [5.319, 4.498, 20.64], [1.484, 6.255, 21.108], [2.6, 8.005, 20.824], [8.768, 4.476, 16.851], [7.849, 8.0, 20.834], [9.324, 8.001, 22.218], [4.995, 4.518, 18.492], [3.902, 6.251, 18.69], [5.32, 7.994, 20.639], [8.179, 2.748, 22.651], [9.327, 1.002, 22.217], [5.365, 6.247, 22.599], [2.418, 9.725, 17.148], [0.069, 4.504, 20.626], [4.982, 1.001, 18.534], [8.815, 1.027, 16.918], [6.442, 6.109, 18.996], [0.122, 2.754, 22.584], [2.446, 2.764, 17.384], [6.43, 2.787, 18.868], [4.068, 4.502, 22.22], [5.364, 9.751, 22.589], [2.434, 6.309, 17.165], [1.199, 6.202, 18.914], [2.603, 1.003, 20.822], [1.093, 1.072, 16.973], [4.068, 8.001, 22.22], [3.61, 1.088, 16.806], [6.269, 0.944, 16.994], [10.249, 1.016, 18.504], [2.599, 4.507, 20.824], [0.12, 6.252, 22.584], [7.575, 9.841, 17.284], [0.074, 1.008, 20.626], [4.069, 1.001, 22.218], [1.183, 2.766, 18.967], [9.171, 2.775, 18.672], [7.851, 1.001, 20.831], [7.556, 6.19, 17.273], [2.922, 2.754, 22.635], [2.922, 6.256, 22.639], [7.641, 3.281, 11.968], [5.412, 0.832, 14.4], [10.354, 0.656, 14.837], [6.94, 9.518, 15.174], [1.277, 4.42, 14.259], [6.272, 4.623, 16.874], [3.564, 4.457, 16.907], [6.955, 4.614, 14.094]]}, "structure_after_r2SCAN": {"cell_angstrom": [10.5, 10.5, 28.0], "elements": "O Si Si O O Si Si O O Si O O O O O O Si Si O O O O O Si O O O O O Si O O Si Si Si O O O O O Si O Si O O Si O Si O O O O O O Si Si Si O Si O Si O O O O O Si Si Si O O O O O O O Hf O O Hf Hf O Hf O Hf O O Hf O O O Hf O O Hf O Hf O O Hf O O O O Hf O O O Hf Hf O O O Hf O Hf O Hf O O O Hf O Hf O Hf O O O Hf O O Hf O O Hf O Hf O O O Hf O O O Ac Tl O Tl O O Ac", "tags": "01110110100100100000110011110000010110001101001101000110001101001101100012212112121121211212222111121122221221122221211121122112121112212211212211111111", "positions_angstrom": [[3.617, 1.126, 7.482], [0.069, 1.008, 11.53], [7.45, 8.406, 14.828], [0.34, 8.057, 12.884], [2.63, 7.328, 5.656], [9.157, 3.857, 11.954], [3.012, 1.143, 11.494], [6.095, 4.151, 5.893], [1.543, 6.806, 14.826], [1.507, 3.139, 6.278], [9.418, 0.23, 6.109], [2.314, 8.288, 10.255], [2.141, 4.634, 6.039], [0.182, 6.115, 6.101], [5.946, 2.749, 10.235], [10.441, 2.784, 5.946], [6.279, 2.517, 6.083], [1.749, 6.162, 6.432], [7.219, 9.412, 6.961], [8.988, 1.961, 8.032], [3.766, 10.167, 11.519], [8.354, 8.475, 13.488], [2.459, 2.173, 5.382], [8.832, 9.543, 7.062], [7.986, 1.127, 10.259], [4.783, 7.735, 11.301], [9.133, 4.964, 10.746], [9.641, 10.22, 11.976], [9.32, 8.074, 6.666], [2.61, 7.685, 8.751], [4.846, 8.746, 6.422], [6.202, 2.205, 7.682], [6.778, 5.261, 6.883], [1.562, 8.189, 13.965], [9.443, 6.507, 7.037], [0.093, 1.09, 9.929], [6.342, 0.984, 12.337], [1.699, 2.822, 7.873], [9.465, 6.393, 8.669], [7.808, 2.2, 5.631], [9.466, 8.614, 12.308], [9.034, 7.682, 11.026], [3.26, 8.761, 6.199], [6.882, 6.419, 10.236], [5.09, 1.649, 5.366], [9.194, 1.832, 6.408], [2.876, 1.627, 9.962], [3.376, 8.589, 11.496], [9.324, 9.931, 8.561], [9.263, 4.621, 13.353], [3.969, 6.852, 9.065], [2.619, 8.9, 7.677], [6.53, 4.688, 8.383], [1.533, 0.752, 12.084], [6.928, 1.905, 11.22], [3.077, 2.262, 8.509], [6.088, 8.315, 7.328], [6.265, 6.781, 6.838], [8.599, 6.385, 10.122], [10.132, 2.548, 11.935], [3.602, 1.123, 5.851], [3.676, 2.144, 12.516], [8.343, 5.433, 6.538], [1.749, 6.509, 8.039], [6.699, 6.964, 14.891], [8.178, 9.911, 18.484], [5.746, 3.326, 8.76], [9.176, 0.899, 9.208], [5.412, 7.205, 9.908], [5.972, 8.356, 8.961], [3.092, 10.142, 5.349], [4.138, 3.494, 8.609], [2.867, 8.151, 12.952], [-0.961, 8.226, 20.344], [-0.913, 9.977, 22.299], [8.186, 6.538, 18.275], [0.453, 9.976, 20.824], [8.132, 8.452, 16.331], [0.208, 10.008, 18.623], [5.702, 2.969, 20.843], [9.398, 8.251, 18.21], [4.291, 1.224, 20.354], [6.687, 2.958, 16.977], [2.885, 2.962, 18.547], [8.294, 4.72, 21.935], [1.543, 9.579, 14.785], [7.146, 9.973, 22.365], [9.315, 4.748, 18.12], [0.248, 8.225, 16.779], [6.813, 4.719, 20.556], [2.902, 10.013, 18.398], [5.702, 6.47, 20.842], [1.889, 9.974, 22.359], [7.148, 6.473, 22.364], [0.453, 2.975, 20.822], [5.412, 10.031, 18.739], [4.038, 8.23, 18.27], [0.181, 4.648, 16.644], [6.384, 2.764, 14.928], [5.705, 9.971, 20.838], [5.576, 8.226, 16.967], [2.756, 8.218, 16.722], [4.332, 2.969, 22.315], [4.286, 4.718, 20.356], [0.452, 6.476, 20.824], [1.568, 8.226, 20.54], [7.866, 4.714, 16.46], [6.816, 8.221, 20.551], [8.292, 8.222, 21.934], [4.031, 4.718, 18.216], [2.928, 6.442, 18.445], [4.288, 8.215, 20.356], [7.147, 2.969, 22.368], [8.294, 1.222, 21.933], [4.333, 6.467, 22.315], [1.512, 9.946, 16.842], [-0.964, 4.724, 20.343], [4.002, 1.218, 18.246], [7.896, 1.204, 16.728], [5.436, 6.389, 18.712], [-0.911, 2.975, 22.3], [1.487, 2.964, 17.112], [5.427, 2.978, 18.624], [3.035, 4.723, 21.937], [4.331, 9.971, 22.306], [1.527, 6.51, 16.931], [0.197, 6.442, 18.627], [1.57, 1.223, 20.538], [0.156, 1.271, 16.672], [3.035, 8.222, 21.937], [2.693, 1.315, 16.548], [5.377, 1.126, 16.747], [9.333, 1.215, 18.227], [1.566, 4.728, 20.541], [-0.912, 6.473, 22.301], [6.684, 10.015, 17.122], [-0.959, 1.229, 20.343], [3.036, 1.222, 21.935], [0.197, 2.97, 18.678], [8.208, 3.029, 18.38], [6.819, 1.222, 20.548], [6.615, 6.431, 17.033], [1.89, 2.974, 22.351], [1.89, 6.476, 22.356], [7.658, 3.202, 11.967], [4.861, 0.951, 14.209], [9.007, 1.241, 14.526], [6.546, 9.748, 14.932], [1.331, 4.554, 13.943], [5.403, 4.795, 16.675], [2.654, 4.645, 16.636], [6.915, 4.756, 13.968]]}, "run_times": ["melt and quench of 2 cells with the learned potential PET-MAD, 64 runs (152 atoms): 2,760 to 8,044 s each on 4 vCPUs (AMD EPYC).", "r²SCAN relaxation, 127 runs (152 atoms): 263 to 1,882 s each on 16 vCPUs (AMD EPYC, Intel Xeon).", "HSE06 single point, 4 runs (152 atoms): 665 to 1,235 s each on 16 vCPUs (AMD EPYC, Intel Xeon)."]}